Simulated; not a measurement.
{"formula": "LaCu2Ge2", "space_group": "I4/mmm", "property": "vacancy", "of": {"defect": "La vacancy", "charge": 0}, "method": {"name": "r²SCAN supercell, relaxed in a fixed cell", "program": "dft", "known_error": "In 25 pure metals the vacancy's energy was 0.3 eV from the measured one on average and up to 1.1 eV off; no alloy or metallic compound was checked, and of magnetic compounds only two oxides, whose O vacancies were 0.3 and 0.9 eV too high."}, "notes": ["It is in a supercell of 50 atoms that repeats every 9.4 Å.", "In the compound the chemical potential of La is at most its element's, and wherever it is lower, the vacancy costs less by as much."], "caution": "The crystal's structure or ground state is in some doubt; see the notes after the results.", "values": {"formation_energy_with_its_atom_put_in_its_element_eV": 4.79, "the_same_with_no_atom_moved_eV": 4.86, "element_as": "double hcp La (space group P6_3/mmc)", "change_of_net_moment_muB": 0.0}, "structure": {"cell": {"a": 4.224, "c": 10.136}, "sites": [["La", "2a", 0, 0, 0], ["Cu", "4d", 0, 0.5, 0.25], ["Ge", "4e", 0, 0, 0.3743]], "relaxed_in": "r²SCAN", "starting_structure": "a calculated one from the Materials Project"}, "ground_state": {"method": "r²SCAN", "program": "dft", "energy_above_hull_meV_per_atom": 0, "magnetic_order": "none"}, "notes_on_the_results": {"notes": ["Relaxing moves the nearest atoms: 10 Ge by 0.02 Å inwards on average; 8 Cu by 0.02 Å inwards on average.", "A learned potential (PET-OMat) gave DFT its first guess, and found no other low minimum by pushing the atoms around this vacancy.", "The remaining notes are on the crystal's structure and ground state.", "Learned potentials relaxed some other structures of this formula and put them higher, and DFT didn't calculate them, so one may still be lower."]}, "run_times": {"this_property": ["The learned potential PET-OMat, relaxations of a supercell with a vacancy (49 atoms, 1 defect position): 42 s on 16 vCPUs (AMD EPYC).", "r²SCAN relaxation in a fixed cell, 2 runs (18 k-points, 4 steps): 32 s (50 atoms) and 33 s (49 atoms) on 16 vCPUs (AMD EPYC).", "r²SCAN single point, 5 runs: from 16 s (49 atoms, 18 k-points) to 2.7 min (49 atoms, 175 k-points) on 16 vCPUs (AMD EPYC), summing to 5.0 min.", "r²SCAN single point (5 atoms, 180 k-points): 12 s on 4 vCPUs (AMD EPYC).", "Together these used 1.8 vCPU-hours.", "Its runs, timed or not, include those on the perfect crystal, but not any shared ones behind its element's energy."]}}